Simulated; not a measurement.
{"material": "amorphous In₈₈W₁₂ oxide", "family": "amorphous oxide semiconductors", "design": {"base": "In", "second": "W", "second_percent": 12, "third": null, "third_percent": 0, "fourth": null, "fourth_percent": 0}, "nominal_atomic_percent": {"In": 32.84, "O": 62.69, "W": 4.48}, "method": "One cell of this glass, which learned potentials quenched from the melt and DFT then relaxed. One cell's values scatter about the glass's. Springs kept the hot anions from pairing. So fast a quench leaves more disorder than a real glass has, and the composition may really crystallise or unmix. VASP then calculated the cells in r²SCAN+rVV10 at one k-point, without spin. A cell counts as relaxed if no force is over 0.15 eV/Å. A learned potential proposes how the ions follow a strain or a field, and directions in which it slides are pinned. That can leave one cell's modulus a fifth too high. The moduli are Voigt's averages, an upper bound. Neighbours are counted within 1.32 times the cation's usual distance to its three nearest anions, and their means are over the cations. The mean bond length averages each kind of bond's median. The formation energy is from the elements' crystals and molecules, whose runs had their own cutoff and k-meshes, with no correction. The electrons' responses are plain r²SCAN's. ε∞ is from our DFT code, by perturbation theory on a 3×3×3 mesh, with the cells as VASP had relaxed them. The ions' part of κ is VASP's, with Born charges from a finite field at one k-point. The spectrum is VASP's, of independent electrons on a 3×3×3 mesh, with the empty bands raised by HSE06's shift. Tauc's line is fitted where α is 30,000 to 200,000 per cm, and no gap is given where it ends well below the cells' lowest transitions. The index is at 633 nm, from our DFT code's ε∞, with that spectrum's dispersion.", "check_against_measurements": {"summary": "Against measurements on dense films and bulk glasses of oxides and oxynitrides, this method's mean error, and its root-mean-square error in a change, were: density 1% low and 5% (45 cases); Young's modulus 18% low and 21% (29 cases); index 1% high and 3% (34 cases); dielectric constant κ 3% low and 37% (76 cases); Tauc gap 13% low and 23% (31 cases, and 1 with no value). Over amorphous materials of all sorts, they were 1% high and 2% for 50 bond lengths, and 1% high and 13% for 53 coordination numbers. No formation energy or thermal conductivity was compared. Those cases had ε∞ from VASP's finite field at one k-point, so the index and κ with our DFT code's ε∞ haven't been compared with measurements.", "properties": {"density": {"bar": "met", "least_change_taken_as_resolved": "12%"}, "Young's modulus": {"bar": "missed, with an error in a change of 21% (23% among films), against a bar of 11% and 64% for predicting no change", "least_change_taken_as_resolved": "26%"}, "refractive index": {"bar": "missed, with an error in a change of 4.1% among films, against a bar of 3.5% and 19% for predicting no change", "least_change_taken_as_resolved": "7%"}, "dielectric constant κ": {"bar": "missed, with an error in a change of 37% (45% among films), against a bar of 15% and 90% for predicting no change", "least_change_taken_as_resolved": "57%"}, "mean bond length": {"bar": "missed, with an error in a change of 2.7% among films, against a bar of 2% and 22% for predicting no change", "least_change_taken_as_resolved": "4%"}, "mean coordination number": {"bar": "missed, with an error in a change of 13% (15% among films), against a bar of 10% and 69% for predicting no change", "least_change_taken_as_resolved": "17%"}}}, "atoms_in_the_cell": {"In": 34, "O": 63, "W": 4}, "density_g_per_cm3": 6.991, "youngs_modulus_gpa": 106.0, "mean_coordination": 5.789, "mean_bond_length_angstrom": 2.131, "formation_energy_ev_per_atom": -1.876, "static_dielectric_constant": 15.539, "refractive_index": 2.153, "bulk_modulus_gpa": 100.035, "shear_modulus_gpa": 40.048, "electronic_dielectric_constant": 4.399, "hse06_gap_between_levels_at_gamma_ev": 2.683, "failures": [], "structure_from_the_learned_potential": {"cubic_cell_side_angstrom": 11.043, "positions_angstrom": {"In": [[1.434, 8.018, 9.831], [0.311, 9.736, 1.179], [6.675, 2.11, 10.062], [7.007, 9.307, 3.92], [8.658, 7.869, 1.218], [2.915, 3.939, 0.066], [4.273, 0.665, 4.989], [3.325, 0.226, 10.11], [10.314, 0.936, 4.541], [1.703, 9.639, 4.52], [0.773, 6.812, 6.886], [1.289, 6.736, 2.052], [10.871, 4.974, 10.479], [3.85, 5.808, 7.765], [9.416, 9.383, 6.219], [3.945, 7.233, 4.584], [7.154, 4.836, 8.199], [5.729, 4.134, 5.036], [1.215, 0.217, 7.546], [3.861, 9.079, 1.886], [9.113, 10.473, 9.692], [10.852, 3.521, 2.639], [0.364, 1.614, 10.582], [8.137, 4.459, 1.031], [1.798, 3.333, 7.854], [2.049, 1.169, 2.441], [3.526, 8.996, 7.392], [6.093, 9.609, 10.43], [8.292, 0.706, 1.662], [9.383, 7.405, 9.166], [6.616, 8.331, 7.249], [7.218, 0.604, 6.328], [4.748, 2.583, 7.657], [2.314, 3.945, 4.722]], "O": [[9.235, 4.261, 7.679], [2.074, 8.427, 0.72], [1.023, 2.324, 3.988], [4.561, 10.462, 0.512], [2.58, 7.283, 8.309], [7.014, 6.225, 1.236], [1.61, 5.615, 0.277], [7.879, 9.725, 2.04], [5.288, 9.273, 8.542], [0.283, 2.276, 6.886], [6.772, 4.535, 10.344], [2.167, 8.045, 5.795], [3.26, 10.726, 3.395], [7.978, 8.629, 10.338], [1.751, 0.208, 0.547], [4.5, 2.491, 0.654], [9.984, 3.588, 0.755], [7.372, 0.218, 10.651], [3.879, 2.354, 3.301], [5.211, 8.371, 3.363], [8.949, 1.738, 6.464], [0.164, 3.33, 9.253], [4.947, 1.183, 9.162], [4.34, 5.248, 0.885], [7.169, 2.51, 1.064], [10.616, 7.943, 2.031], [2.242, 9.864, 8.881], [8.523, 10.699, 4.804], [9.4, 1.942, 3.016], [7.763, 6.772, 8.057], [9.252, 6.17, 10.991], [0.523, 10.711, 3.097], [5.762, 2.049, 5.634], [6.195, 3.816, 3.009], [9.156, 4.966, 3.181], [0.154, 10.543, 5.814], [1.149, 5.021, 3.28], [10.516, 8.338, 7.539], [1.945, 5.068, 6.598], [10.545, 0.599, 8.71], [8.028, 10.122, 7.715], [4.79, 7.429, 6.508], [8.11, 7.364, 3.242], [7.871, 8.052, 5.547], [2.072, 1.549, 9.063], [8.872, 2.204, 9.489], [0.179, 6.339, 8.945], [2.521, 7.978, 3.209], [3.159, 2.569, 6.255], [5.81, 10.281, 5.56], [1.496, 2.779, 1.083], [3.398, 4.067, 9.048], [4.022, 5.163, 4.456], [5.285, 6.297, 9.3], [10.614, 8.919, 10.293], [10.249, 6.511, 5.295], [2.885, 10.692, 6.232], [10.029, 0.291, 0.493], [6.101, 0.839, 2.774], [6.828, 2.729, 8.075], [5.34, 4.595, 7.044], [5.186, 7.863, 0.398], [7.484, 5.25, 5.385]], "W": [[9.706, 2.557, 7.929], [8.707, 6.194, 4.458], [5.416, 2.382, 2.235], [5.604, 6.135, 0.029]]}}, "structure_relaxed_by_dft": {"cubic_cell_side_angstrom": 11.028, "positions_angstrom": {"In": [[1.433, 8.008, 9.815], [0.311, 9.728, 1.185], [6.672, 2.108, 10.04], [6.995, 9.304, 3.912], [8.646, 7.858, 1.215], [2.916, 3.921, 0.055], [4.276, 0.649, 4.982], [3.32, 0.24, 10.111], [10.293, 0.955, 4.549], [1.695, 9.627, 4.521], [0.776, 6.802, 6.878], [1.288, 6.73, 2.045], [10.857, 4.967, 10.464], [3.855, 5.801, 7.747], [9.417, 9.365, 6.194], [3.931, 7.223, 4.582], [7.155, 4.821, 8.176], [5.733, 4.134, 5.018], [1.217, 0.22, 7.541], [3.855, 9.069, 1.886], [9.101, 10.455, 9.674], [10.832, 3.526, 2.633], [0.346, 1.627, 10.583], [8.121, 4.441, 1.035], [1.805, 3.332, 7.84], [2.041, 1.175, 2.447], [3.525, 8.987, 7.39], [6.083, 9.596, 10.428], [8.284, 0.706, 1.665], [9.366, 7.391, 9.15], [6.609, 8.327, 7.233], [7.214, 0.617, 6.331], [4.754, 2.568, 7.631], [2.317, 3.934, 4.704]], "O": [[9.226, 4.261, 7.674], [2.073, 8.415, 0.719], [1.008, 2.326, 3.992], [4.559, 10.461, 0.525], [2.582, 7.27, 8.3], [6.993, 6.209, 1.235], [1.614, 5.605, 0.272], [7.85, 9.718, 2.024], [5.282, 9.269, 8.537], [0.288, 2.274, 6.878], [6.757, 4.518, 10.318], [2.163, 8.035, 5.794], [3.254, 10.716, 3.394], [7.954, 8.602, 10.323], [1.747, 0.214, 0.555], [4.48, 2.461, 0.647], [9.971, 3.56, 0.738], [7.365, 0.219, 10.627], [3.853, 2.371, 3.297], [5.2, 8.368, 3.37], [8.958, 1.737, 6.433], [0.164, 3.329, 9.229], [4.94, 1.19, 9.152], [4.337, 5.223, 0.894], [7.142, 2.494, 1.068], [10.597, 7.936, 2.047], [2.237, 9.855, 8.88], [8.511, 10.686, 4.788], [9.375, 1.957, 3.015], [7.748, 6.763, 8.046], [9.235, 6.152, 10.981], [0.515, 10.702, 3.102], [5.756, 2.041, 5.607], [6.187, 3.813, 2.997], [9.152, 4.976, 3.162], [0.154, 10.534, 5.809], [1.156, 5.015, 3.264], [10.509, 8.336, 7.535], [1.946, 5.06, 6.575], [10.525, 0.607, 8.69], [8.029, 10.106, 7.693], [4.792, 7.416, 6.499], [8.078, 7.364, 3.225], [7.876, 8.025, 5.531], [2.066, 1.557, 9.065], [8.872, 2.2, 9.501], [0.177, 6.322, 8.926], [2.51, 7.97, 3.209], [3.151, 2.557, 6.239], [5.81, 10.255, 5.574], [1.49, 2.786, 1.092], [3.405, 4.06, 9.027], [4.018, 5.157, 4.452], [5.278, 6.294, 9.283], [10.593, 8.903, 10.288], [10.247, 6.518, 5.288], [2.884, 10.68, 6.228], [10.013, 0.29, 0.499], [6.075, 0.826, 2.801], [6.854, 2.693, 8.034], [5.344, 4.577, 7.03], [5.153, 7.855, 0.41], [7.491, 5.236, 5.381]], "W": [[9.697, 2.549, 7.924], [8.698, 6.207, 4.452], [5.398, 2.37, 2.234], [5.588, 6.128, 0.029]]}}, "run_times": ["melt and quench on the learned potential PET-MAD-S 1.6, 2 runs (100 atoms): 2,614 to 3,240 s each on 16 vCPUs (AMD EPYC, Intel Xeon).", "r²SCAN response to a field in our DFT code, 4 runs (96 to 101 atoms): 29 to 34 s each on one H100."]}